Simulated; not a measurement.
{"formula": "Cr2SeS3", "space_group": "P3m1", "property": "refractive index and optical absorption", "method": {"name": "r²SCAN+rVV10 by independent particles, moved to HSE06's gap, without excitons, local fields, phonons or spin–orbit coupling", "program": "dft", "known_error": "We have no test on magnets, and in our tests on 54 other crystals with direct gaps over 1.2 eV, it missed the refractive index measured below the gap by 3% on average."}, "notes": ["In a magnet one shift for all transitions is crude, and those within an ion's own shell, which colour many such crystals, are missing. Its magnetic order, with its orbitals, has less symmetry than the given structure, and so adds to any difference between polarisations. Domains, or warmth, would average that part out. Local fields would lower the index and the absorption most for light polarised perpendicular to its layers. In our tests on four layered semiconductors, that index less the one within the layers was 0.2 to 0.6 too high, so a large birefringence may be half the real one, and a small one many times too small or of the wrong sign.", "HSE06 can open a false gap in a magnetic chalcogenide, pnictide or intermetallic compound of V, Cr, Fe, Co or Ni that is really a metal, or make a real gap far too wide: in one of our tests three times the measured one.", "The onsets share the error of HSE06's gap. In our tests on 44 magnetic insulators of 3d metals, HSE06 missed the measured gap, mostly an edge of absorption, by 0.7 eV on average, and was usually too wide.", "The remaining notes are on the crystal's structure and ground state.", "Without a U, the gap in r²SCAN+rVV10 of a compound with moments on an open d shell can be several times too narrow.", "r²SCAN+rVV10 can choose the wrong magnetic order, or give one to a crystal that really has none."], "caution": "Some of these results are doubtful; see the notes after them.", "values": {"refractive_index_at_long_wavelengths": 4.29, "electronic_permittivity": 18.4, "refractive_index_at_589_nm": 4.28, "refractive_index_at_589_nm_by_polarisation": {"across c": 4.6, "along c": 3.56}, "birefringence_at_long_wavelengths": 1.715, "birefringence_at_589_nm": 1.515, "abbe_number": null, "onset_of_direct_absorption_at_1_per_μm_eV": 0.73, "onset_above_band_gap_eV": 0.1, "onset_of_direct_absorption_at_10_per_μm_eV": 1.01, "direct_absorption_at_589_nm_per_μm": 20, "efficiency_of_an_ideal_solar_cell_0.5_μm_thick_by_direct_absorption_percent": 19.1}, "structure": {"cell": {"a": 3.165, "c": 12.323}, "sites": [["Cr", "1a", 0, 0, 0], ["Cr", "1a", 0, 0, 0.4839], ["Se", "1b", "1/3", "2/3", 0.6163], ["S", "1b", "1/3", "2/3", 0.3693], ["S", "1c", "2/3", "1/3", 0.117], ["S", "1c", "2/3", "1/3", 0.883]], "relaxed_in": "r²SCAN+rVV10", "starting_structure": "a calculated one from the Open Quantum Materials Database"}, "ground_state": {"method": "r²SCAN+rVV10", "program": "dft", "energy_above_hull_meV_per_atom": 227, "magnetic_order": "antiferromagnetic"}, "notes_on_the_results": {"notes": ["Every transition is moved up by 0.24 eV, which makes the least direct gap 0.73 eV, as in HSE06. The band gap in HSE06 is 0.63 eV, and without phonons nothing is absorbed between the two.", "The transition across r²SCAN+rVV10's least direct gap is weak: its Kane energy 2|p|²/m is 0.08 eV, as a mean over polarisations (0.12 across c and 0.00 along c). The first transition at that point whose mean Kane energy is 1 eV or more lies 1.57 eV higher.", "The polarisations' onsets lie close together: their spread, from where one reaches 1 per μm to where all do, is 0.04 eV.", "Up to 8 eV, the mean ε₂, smoothed, has peaks of 27 at 1.1 eV, 13 at 2.3 eV and 15 at 4.0 eV.", "Light of 589 nm lies above the direct gap, so the index there is the real part of a complex one, which we haven't tested and which can change fast with the wavelength. The mean index doesn't rise from 656 nm to 486, where it is 3.58 and 3.44, so it has no Abbe number.", "Sunlight (AM1.5G) offers 61.2 mA/cm² above the band gap of 0.63 eV, of which a film 500 nm thick on a mirror, with no reflection at its front, absorbs 57.6 by direct transitions. With only the radiative loss of a perfect absorber with that gap, a film's efficiency would be 19.1%.", "The order of its spins splits polarisations that the given structure makes alike, so the spread of the onsets is unsure, and the birefringence may owe something to that order.", "The remaining notes are on the crystal's structure and ground state.", "A non-collinear magnetic order, of which none was calculated, is likely to be lower.", "In its magnetic order, a distortion strains the crystal by up to 0.5%, which is averaged out in the structure that is given."]}, "run_times": {"this_property": ["HSE06 single point with band energies (24 atoms, 18 k-points, bands at 10 k-points, spin-polarised): 4.4 min on 16 vCPUs (AMD EPYC).", "PBEsol+U single point, 6 runs (24 atoms, 8 k-points, spin-polarised): 15 to 28 s each on 4 vCPUs (AMD EPYC), summing to 2.2 min.", "PBEsol+U search for the lowest filling of the orbitals (24 atoms, 8 k-points, spin-polarised, light settings): 85 s on 4 vCPUs (AMD EPYC).", "HSE06 single point (24 atoms, 18 k-points, spin-polarised): 8.2 min on 16 vCPUs (AMD EPYC).", "r²SCAN+rVV10 single point with independent-particle optics, 2 runs (24 atoms, 100 k-points, spin-polarised): 2.0 min (1 k-point for the optics, 69 empty bands) and 36 min (125 empty bands) on 16 vCPUs (AMD EPYC).", "Together these used 14 vCPU-hours."]}}